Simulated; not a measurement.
{"property": "capture of carriers at a defect's level", "host": "Hf₀.₅Zr₀.₅O₂ in hafnia's polar orthorhombic form, with Hf and Zr in alternate (001) planes", "formula": "HfZrO4", "space_group": "Pc", "defect": "Ti on a site of Hf next to Y on a site of Hf", "symbol": "Ti_Hf–Y_Hf", "level": "(-1/-2)", "series": ["Capture at the levels of Ti_Hf–Y_Hf in Hf₀.₅Zr₀.₅O₂ in hafnia's polar orthorhombic form, with Hf and Zr in alternate (001) planes", "Capture at the (-1/-2) level of Ti_Hf in Hf₀.₅Zr₀.₅O₂ in hafnia's polar orthorhombic form, with Hf and Zr in alternate (001) planes, alone and with a neighbouring defect", "Capture at the (-1/-2) level of Y_Hf in Hf₀.₅Zr₀.₅O₂ in hafnia's polar orthorhombic form, with Hf and Zr in alternate (001) planes, alone and with a neighbouring defect"], "method": "Every value is calculated by DFT, and not measured, in our plane-wave PAW DFT code. Each is under its method's name: the screened hybrid HSE06; DD-r²SCAN, which is r²SCAN with a share of 1/ε∞ = 0.205 of unscreened exact exchange; the middle-range hybrid HISS; or plain r²SCAN, whose gap is too narrow. The cell has 144 sites, on r²SCAN's lattice, with one mean-value k-point and smooth cutoffs centred on 510 eV (HSE06 and HISS) and 540 eV (DD-r²SCAN and r²SCAN). Each charge's start came from a search of many sites, shapes and spins in r²SCAN and HSE06, on an earlier build. HSE06 relaxed those starts. To find two states that a downhill path joins, one charge's structure is then given the other charge and relaxed. Each method relaxed both states at those spins, and followed each along the line through the minima, with closed shells kept unpolarised. Lower electronic states were searched for at both minima's structures, and not at the other points. The points take a looser SCF tolerance than the default, which moved a test's energy by under 0.2 meV. Where the carrier leaves its orbital on the defect, the difference of the two curves is extended as a straight line. Levels have Kumagai and Oba's correction (Phys. Rev. B 89, 195205), and count from that method's own band edges. The ions beyond the cell are added, as a second vibration that a point charge displaces, to the relaxation energies, Huang–Rhys factors, light, barriers and cross-sections. Cross-sections follow Alkauskas, Yan and Van de Walle (Phys. Rev. B 90, 075202), on each method's anharmonic curves. All take HSE06's electron–phonon coupling with the bands within 26 meV of the edge, uncorrected for the cell's charge, and a point charge's Sommerfeld factor at HSE06's harmonic mean mass. That analysis is by our own code. There is no spin–orbit coupling, dispersion term, vibrational entropy or narrowing of the gap by vibrations.", "lab_check": {"result": "This kind missed most of the marks that were set before it was compared with measurements. Only its levels passed. The figures are HSE06's, mostly for Si, Ge and GaN, and no gate oxide or silicon nitride was checked.", "levels": "Passed in HSE06 and DD-r²SCAN, and missed in the other two. 55 of 57 were found, and missed by 0.13 eV on average (10% of the gap), and by up to 0.67. DD-r²SCAN's missed by 0.13, HISS's by 0.18 and r²SCAN's by 0.28. Differences within a host missed by 0.14 eV, which is 90% of their mean size, though those over 0.2 eV had the right sign in 93% of pairs. The only three in oxides (Ga₂O₃ and ZnO) were all about 0.4 eV too shallow (34 to 71% of their depth). HSE06's gaps of GaN and AlN are 8% too narrow, and the other hybrids' 5 to 16% too wide. Oxides' gaps may be further off.", "relaxation_energies": "Missed. 20 were too large by 0.17 eV on average (53% of the measured mean), as an offset and not a factor, and the other hybrids' were larger still. In GaN about 0.07 eV of that comes from how the measured ones are defined. Changes within a host were good to 28%, and those over 0.1 eV had the right sign in 96% of pairs. Ten phonon energies were 37% too low, largely as they leave out the ions beyond the cell.", "light": "Missed. All 16 energies were too low, by 0.45 eV on average (17%; DD-r²SCAN's missed by 12% and HISS's by 11%) and by up to 1.3 in ZnO, though changes over 0.2 eV within a host all had the right sign. Ten widths in GaN were within 11% on average, but their order was unreliable.", "cross_sections": "Missed badly. 30 of 44 got a value. The 16 that release under three times their relaxation energy were off by a median factor of 10, and by up to 10⁵. The other 14 were off by a median factor of about 6,000, and by up to 10¹⁰ or more, nearly all too low, as were all 7 at attractive centres.", "barriers": "Missed. The cross-sections' own had a value for only 11, which missed by 0.02 eV on average, or as much as their size. Of the 16 classical barriers on the curves, 8 were under 0.1 eV, and the rest were 0.12 to 2.3 eV. So a high barrier or a small cross-section here doesn't show that the real capture is slow."}, "known_error": "A random sample, of 69 levels of 25 defects, was repeated in HSE06 in a cell about twice as large, at one k-point. In gaps over 2 eV the levels moved by 0.3% of the gap on average, the relaxation energies by 1.5% of their mean and the barriers by 5% of theirs. In narrower gaps those were 1.3%, 7% and 27%, the last mostly in a few cases. Cross-sections typically moved under twofold, but at worst by over 10⁵ (in Ge). By the later, fuller set of those repeats, about one in nine distances between the minima, and one in seven Huang–Rhys factors, moved by 10% or more. Searching 26 crossings in all coordinates changed their barriers by about 20% of their mean, and lowered 5 by over 0.1 eV. In a small cell, VASP's HSE06 repeated 172 sums of the two relaxation energies to 0.3% of their mean in the wider gaps, and to 0.5% in the narrower. In one more it ended in another electronic state, and was 55% higher. A barrier that rests on an extended curve is rough. Searching 61 defects again, with three times the random moves, found a lower state at 7 of their 183 stable charges (4%).", "definitions": "Q is the mass-weighted distance along the straight line from the higher charge's minimum (x = 0) to the lower's (x = 1). A charge's relaxation energy is its energy at the other's structure above its own minimum. Its phonon energy is from the cell's curvature along Q about that minimum, and its Huang–Rhys factor counts the phonons in its relaxation. A barrier on the curves is the least classical energy at which the two states meet, with the carrier at its band's edge. Tunnelling or a crossing off the line can make a real activation energy far lower, and a repulsive centre's field adds to it. Marcus's is (released − λ)²/4λ, for the mean relaxation energy λ, where the two are within twofold. A capture is inverted if it releases more than the final charge's relaxation energy. Light's energies are vertical ones, between the level and that band's edge. They're given where they lie in the gap and both charges keep the carrier on the defect, and don't show that it glows. A width is at half height, for a Gaussian. It takes one vibration along the line for all those in the cell, and so is narrower than they would give wherever soft and stiff ones both take part. A cross-section is for direct capture by many phonons alone, into one final structure, and is the coefficient over √(3kT/m), with the density-of-states mass. It leaves out capture through excited or hydrogen-like states, other vibrations, Auger capture and light, so a real one can be far larger. The carrier is taken to be in its band, though many oxides trap holes by themselves. A host's atom between the sites, with an empty site beside it, has sometimes just swung aside by about 1 Å, with its bonds whole. A small v is a vacancy.", "notes_with_values_in_HSE06_unless_they_name_another_method": ["In this host HSE06 traps a hole with no defect, about 0.35 eV from its band's edge. So a defect binds one only by as much as its level is deeper than that.", "Some of these results are doubtful; see the notes after them."], "band_gap_eV": {"HSE06": 5.62, "DD-r²SCAN": 6.33, "HISS": 6.49, "r²SCAN": 4.47}, "level_above_valence_band_eV": {"HSE06": 3.97, "DD-r²SCAN": 4.25, "HISS": 4.17, "r²SCAN": 3.53}, "distance_between_the_minima_u½Å": {"HSE06": 1.78, "DD-r²SCAN": 1.77, "HISS": 1.85, "r²SCAN": 1.56}, "longest_move_of_an_atom_Å": {"HSE06": 0.16, "DD-r²SCAN": 0.16, "HISS": 0.16, "r²SCAN": 0.15}, "part_of_each_relaxation_energy_from_ions_beyond_the_cell_eV": 0.29, "states": [{"charge": -1, "net_spin_μB": 0, "structure_in_HSE06": "One Y lies on a 7-fold site of Hf, with 7 O at 2.15 to 2.38 Å. One Ti lies on a 7-fold site of Hf, with 7 O at 1.80 to 2.61 Å. Those two atoms are 3.76 Å apart.", "relaxation_energy_eV": {"HSE06": 1.1, "DD-r²SCAN": 1.13, "HISS": 1.22, "r²SCAN": 0.94}, "phonon_energy_meV": {"HSE06": 49, "DD-r²SCAN": 50, "HISS": 51, "r²SCAN": 50}, "Huang_Rhys_factor": {"HSE06": 20.0, "DD-r²SCAN": 20.0, "HISS": 22.0, "r²SCAN": 17.0}}, {"charge": -2, "net_spin_μB": 1, "structure_in_HSE06": "One Y lies on a 7-fold site of Hf, with 7 O at 2.16 to 2.38 Å. One Ti lies on a 7-fold site of Hf, with 7 O at 1.95 to 2.53 Å. Those two atoms are 3.76 Å apart.", "relaxation_energy_eV": {"HSE06": 1.11, "DD-r²SCAN": 1.14, "HISS": 1.26, "r²SCAN": 0.88}, "phonon_energy_meV": {"HSE06": 46, "DD-r²SCAN": 47, "HISS": 47, "r²SCAN": 46}, "Huang_Rhys_factor": {"HSE06": 21.0, "DD-r²SCAN": 22.0, "HISS": 24.0, "r²SCAN": 16.0}}], "electron_capture": {"reaction": "Ti_Hf–Y_Hf(-1) + e⁻ → Ti_Hf–Y_Hf(-2)", "centre": "repulsive", "energy_released_eV": {"HSE06": 1.65, "DD-r²SCAN": 2.08, "HISS": 2.32, "r²SCAN": 0.93}, "barrier_rests_on_an_extended_curve_in": "r²SCAN", "barrier_on_the_curves_eV": {"HSE06": 0.07, "r²SCAN": 0.0}, "Marcus's_barrier_eV": {"HSE06": 0.07, "DD-r²SCAN": 0.2, "HISS": 0.24, "r²SCAN": 0.0}, "emitted_light_eV": {"HSE06": 0.54, "DD-r²SCAN": 0.94, "HISS": 1.07, "r²SCAN": 0.05}, "its_width_at_0_K_eV": {"DD-r²SCAN": 0.6, "HISS": 0.63}, "absorbed_light_that_frees_the_carrier_eV": {"HSE06": 2.75, "DD-r²SCAN": 3.21, "HISS": 3.55, "r²SCAN": 1.88}, "doubts_on_the_cross_section": "With the coupling at Ti_Hf–Y_Hf(-1) instead, HSE06 gives 3.3e-18 cm².", "direct_multiphonon_cross_section_at_300_K_cm²": {"HSE06": 5.8e-17, "DD-r²SCAN": 3.2e-18, "HISS": 1.8e-18, "r²SCAN": 2.4e-16}, "its_range_among_the_hybrids_in_decades": 1.5, "in_HSE06": {"coupling_eV_per_u½Å": 0.046, "coupling_taken_at": "Ti_Hf–Y_Hf(-2)", "Sommerfeld_factor_at_300_K": 0.015, "coefficient_at_300_K_cm³_per_s": 5e-10, "cross_section_cm²": {"150 K": 1.4e-17, "450 K": 1.3e-16}, "its_activation_energy_near_300_K_eV": 0.05}}, "hole_capture": {"reaction": "Ti_Hf–Y_Hf(-2) + h⁺ → Ti_Hf–Y_Hf(-1)", "centre": "attractive", "energy_released_eV": {"HSE06": 3.97, "DD-r²SCAN": 4.25, "HISS": 4.17, "r²SCAN": 3.53}, "barrier_on_the_curves_eV": {"DD-r²SCAN": "over 2.5"}, "Marcus's_barrier_eV": {"HSE06": 1.86, "DD-r²SCAN": 2.13, "HISS": 1.73, "r²SCAN": 1.88}, "emitted_light_eV": {"HSE06": 2.87, "DD-r²SCAN": 3.12, "HISS": 2.95, "r²SCAN": 2.59}, "its_width_at_0_K_eV": {"HSE06": 0.57, "DD-r²SCAN": 0.58, "HISS": 0.6, "r²SCAN": 0.54}, "absorbed_light_that_frees_the_carrier_eV": {"HSE06": 5.08, "DD-r²SCAN": 5.39, "HISS": 5.43, "r²SCAN": 4.41}, "doubts_on_the_cross_section": "In HSE06 the capture releases over three times its relaxation energy, where one vibration gives far too little, and other routes usually take over. An attractive centre often captures much faster through its hydrogen-like states.", "direct_multiphonon_cross_section_at_300_K_cm²": {"HSE06": "under 1e-24", "DD-r²SCAN": "under 1e-24", "HISS": "under 1e-24", "r²SCAN": "under 1e-24"}, "in_HSE06": {"coupling_eV_per_u½Å": 0.021, "coupling_taken_at": "Ti_Hf–Y_Hf(-1)", "Sommerfeld_factor_at_300_K": 18.0}}, "agreement_between_methods": {"the_level_lies": {"in the gap's upper half": "HSE06, DD-r²SCAN, HISS and r²SCAN"}, "the_lower_barrier_on_the_curves_is": {"the electron's": "HSE06, DD-r²SCAN, HISS and r²SCAN"}, "the_electron's_capture_is": {"inverted": "HSE06, DD-r²SCAN, HISS and r²SCAN"}, "the_hole's_capture_is": {"inverted": "HSE06, DD-r²SCAN, HISS and r²SCAN"}, "range_of_λ_among_the_hybrids_as_percent_of_its_mean": 12}, "atoms_in_HSE06": {"orbital_that_takes_the_carrier": "By Löwdin's projections at x = 0.5 and one k-point, which can make like atoms differ, it has 84% on Ti1 (mostly d), and 1% on the half of the atoms that is furthest from the defect.", "bonds_and_near_distances_that_change_most_Å_from_-1_to_-2": ["Zr1–O1 2.245 → 2.071", "O1–Ti1 1.799 → 1.953", "O2–Ti1 1.937 → 2.078", "O4–Ti1 2.060 → 2.180", "Hf1–O4 2.315 → 2.206", "O5–Zr2 2.354 → 2.255"], "columns": "atom | place at x = 0, in Å from the defect's middle | move to x = 1, in Å | moments at x = 0 and 1, in μB | Bader charges likewise", "nearest_atoms": ["Y1 | -1.39 -1.26 -0.01 | 0.02 -0.01 -0.01 | 0.00 0.00 | 2.27 2.27", "Ti1 | 1.39 1.26 0.01 | -0.02 0.04 -0.01 | 0.00 0.88 | 2.42 2.10", "O1 | 0.50 -0.08 -0.79 | -0.06 -0.10 -0.07 | 0.00 0.01 | -1.26 -1.37", "O2 | 1.82 0.37 1.67 | 0.02 -0.02 0.11 | 0.00 0.01 | -1.32 -1.35", "O3 | 3.05 0.39 -0.72 | 0.02 -0.01 -0.05 | 0.00 0.01 | -1.34 -1.36", "O4 | 2.25 2.65 -1.26 | 0.11 0.10 -0.06 | 0.00 0.01 | -1.36 -1.39", "O5 | -0.03 2.32 1.12 | -0.09 0.03 0.06 | 0.00 0.01 | -1.37 -1.38", "O6 | -2.31 0.48 -0.86 | -0.01 0.00 0.01 | 0.00 0.00 | -1.39 -1.39", "O8 | 2.57 2.72 1.23 | -0.03 -0.01 -0.02 | 0.00 0.00 | -1.37 -1.38", "O9 | -0.78 -0.31 1.94 | -0.01 0.00 0.01 | 0.00 0.00 | -1.36 -1.36", "O10 | -0.23 -2.68 -1.35 | -0.01 -0.06 0.00 | 0.00 0.00 | -1.41 -1.41", "O11 | -0.06 -2.71 1.27 | 0.00 -0.01 0.00 | 0.00 0.00 | -1.39 -1.39", "Zr1 | 0.97 -1.31 -2.60 | -0.03 0.04 0.06 | 0.00 0.01 | 2.74 2.73", "Hf1 | 3.90 3.71 -0.04 | -0.01 -0.01 -0.02 | 0.00 0.00 | 2.77 2.77", "Zr2 | -1.68 1.37 2.49 | 0.00 0.01 -0.01 | 0.00 0.00 | 2.72 2.72"]}, "curves_in_HSE06": {"columns": "x | Q in u½Å | the cell's energy in eV above its own minimum, of Ti_Hf–Y_Hf(-1) | of Ti_Hf–Y_Hf(-2). Brackets mark a point that the curve leaves out, as one charge's electrons are changing their state there or before it, and a dash one that wasn't obtained.", "points": ["-1.50 | -2.67 | 2.630 | –", "-1.14 | -2.03 | 1.425 | –", "-0.78 | -1.38 | 0.623 | (2.391)", "-0.40 | -0.71 | 0.156 | 1.632", "0.00 | 0.00 | 0.000 | 0.822", "0.25 | 0.44 | 0.056 | 0.458", "0.50 | 0.89 | 0.215 | 0.201", "0.75 | 1.33 | 0.470 | 0.050", "1.00 | 1.78 | 0.815 | 0.000", "1.42 | 2.52 | 1.578 | 0.138", "1.87 | 3.33 | 2.668 | 0.602", "2.33 | 4.14 | 4.038 | 1.409", "2.79 | 4.96 | 5.753 | 2.617"]}, "host_crystal": {"primitive_cell_Å": ["0.0000 5.0511 0.0000", "-0.0077 0.0000 5.0781", "5.2654 0.0000 -0.0080"], "supercell_matrix": [[-2, 1, -1], [1, -2, -1], [-1, -2, 1]], "nearest_image_Å": 12.5, "means_over_directions_in_r²SCAN": {"optical_permittivity": 4.88, "static_permittivity": 23.6, "mean_longitudinal_optical_phonon_meV": 83}, "masses_of_one_band_and_valley_in_HSE06": {"electron": {"density_of_states": 1.8, "harmonic_mean": 1.8}, "hole": {"density_of_states": 2.5, "harmonic_mean": 1.7}}}, "notes_on_the_results": {"notes_with_values_in_HSE06_unless_they_name_another_method": ["In the search for starts this pair at -2 lay above its separated parts at every Fermi level, so there it isn't bound, and would last only while they can't move."]}, "run_times": ["HSE06 relaxation and search for lower electronic states in our DFT code, 3 runs (144 atoms): 28 to 67 s each on one H100.", "HSE06 in our DFT code: both charges' relaxations, the points of both curves, and the searches for lower electronic states (144 atoms): 243 s on one H100.", "HSE06 relaxation of the perfect supercell, and band edges in the primitive cell, in our DFT code (144 atoms): 24 s on one H200.", "HSE06 electron–phonon couplings with the band edges in our DFT code (144 atoms): 158 s on one H100.", "DD-r²SCAN in our DFT code: both charges' relaxations, the points of both curves, and the searches for lower electronic states (144 atoms): 299 s on one H100.", "DD-r²SCAN relaxation of the perfect supercell, and band edges in the primitive cell, in our DFT code (144 atoms): 24 s on one H200.", "HISS in our DFT code: both charges' relaxations, the points of both curves, and the searches for lower electronic states (144 atoms): 378 s on one H100.", "HISS relaxation of the perfect supercell, and band edges in the primitive cell, in our DFT code (144 atoms): 34 s on one H200.", "r²SCAN in our DFT code: both charges' relaxations, the points of both curves, and the searches for lower electronic states (144 atoms): 912 s on 32 vCPUs (Intel Xeon 6975P-C).", "r²SCAN relaxation of the perfect supercell, and band edges in the primitive cell, in our DFT code (144 atoms): 17 s on 32 vCPUs (AMD EPYC)."]}